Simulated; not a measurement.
{"formula": "Bi2O3", "space_group": "Pbcn", "property": "band gap under pressure", "method": {"name": "r²SCAN+rVV10, from cells of slightly less and more volume with the shape and atoms relaxed, at 0 K", "program": "dft", "known_error": "In our tests of r²SCAN on nine mostly stiff crystals without moments, the gap's dE/d ln V was on average 1.0 eV from the measured one and its dE/dP 7 meV per GPa, though a soft crystal's error per GPa can be many times that."}, "notes": ["Its molecules, chains or layers are only weakly bound to one another, so the modulus, and any slope per GPa, is rough.", "The slopes leave out spin–orbit coupling, which can change them.", "The remaining notes are on the crystal's structure and ground state.", "Without spin–orbit coupling, a wide gap in r²SCAN+rVV10 of an oxide of Bi is typically within about 10% of the measured edge of absorption.", "With spin–orbit coupling a gap in r²SCAN+rVV10 is usually too narrow, so it needn't be nearer the real one than the gap without."], "caution": "Some of these results are doubtful; see the notes after them.", "values": {"gap_slope_with_pressure_meV_per_GPa": null, "gap_slope_with_log_volume_eV": null, "least_direct_gap_slope_with_log_volume_eV": null, "hydrostatic_bulk_modulus_GPa": 38.2}, "measured": ["Measured on Bi2O3 (alpha, monoclinic, P21/c): bulk modulus 85.4 GPa (powder, 300 K, high-pressure synchrotron XRD)."], "structure": {"cell": {"a": 9.997, "b": 5.649, "c": 6.034}, "sites": [["Bi", "8d", 0.1029, 0.2463, 0.0333], ["O", "4c", 0, 0.5546, 0.25], ["O", "8d", 0.0998, 0.1284, 0.4063]], "relaxed_in": "r²SCAN+rVV10", "starting_structure": "a calculated one from the Alexandria database"}, "ground_state": {"method": "r²SCAN+rVV10", "program": "dft", "energy_above_hull_meV_per_atom": 48, "band_gap_eV": 2.7, "band_gap_with_spin_orbit_eV": 2.33, "magnetic_order": "none"}, "notes_on_the_results": {"notes": ["With 2% less and more volume (steps of 0.02 in ln V), and the shape and atoms relaxed, the pressure changes by +0.86 and −0.67 GPa, which is a bulk modulus of 38.2 GPa. Each 1% of volume changes a by 0.94%, b by 0.11% and c by −0.06%.", "The r²SCAN+rVV10 gap changes by −82 meV when squeezed and by +46 meV when stretched. Those make no single slope. The squeezed side alone gives a dE/d ln V of 4.12 eV and the stretched side 2.31, and neither counts as a result.", "The least direct gap changes by −29 meV when squeezed and by +18 meV when stretched. Those make no single slope. The squeezed side alone gives a dE/d ln V of 1.44 eV and the stretched side 0.88, and neither counts as a result.", "In this method a strain lowers the structure's energy, so it is mechanically unstable, and these results are for it with its symmetry kept.", "The remaining notes are on the crystal's structure and ground state.", "The crystal lies 48 meV per atom above another structure of this formula, a measured one (COD 1526458) in space group P2_1/c."]}, "run_times": {"this_property": ["r²SCAN+rVV10 relaxation in a fixed cell, 6 runs (20 atoms, 120 k-points): from 5 s (1 step) to 21 s (3 steps) on 16 vCPUs, summing to 84 s.", "r²SCAN+rVV10 single point with band energies, 3 runs (20 atoms, 36 k-points, bands at 78 k-points): 18 to 22 s each on 16 vCPUs (Intel Xeon), summing to 59 s.", "Together these used 38 vCPU-minutes."]}}